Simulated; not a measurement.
{"formula": "Ti3Se4", "space_group": "C2/m", "property": "Bader charges", "method": {"name": "r²SCAN, with Bader's analysis of the density", "program": "our DFT code", "known_error": "In our tests on over 100 crystals, our DFT code's and VASP's mean charges of an element differed by 0.01 e in the median, and by about 0.3 e at most, in perchlorates, where our DFT code's match a calculation with all the electrons."}, "notes": ["Sites are numbered by element in the order of the structure's list, and are given only where an element's atoms differ by 0.05 e or more.", "A Bader charge is not an oxidation state: in a salt it's usually smaller, and in an alloy it also counts how the atoms share the space.", "Our own script averages the atoms' charges, and gives any maximum of the density on a bond between two like atoms of a non-metal or metalloid to those atoms.", "Electrons between the atoms, as in an electride, count as an atom's unless the density has a maximum there.", "The remaining notes are on the crystal's structure and ground state.", "A real form can lie above another if it is made at high pressure or temperature. DFT can also misrank two forms, as r²SCAN puts rutile above anatase, and hcp Co above bcc.", "Without a U, r²SCAN can turn an insulating sulfide or selenide with moments into a metal, as r²SCAN did GaV₄S₈ in our tests, though most such metals had no gap in HSE06 either.", "r²SCAN can give a metal moments that are too large, or that the real one lacks, and can choose the wrong order."], "caution": "The crystal's structure or ground state is in some doubt; see the notes after the results.", "values": {"mean_charges_e": {"Ti": 1.51, "Se": -1.13}, "charges_of_unlike_sites_e": {"Se1": -1.11, "Se2": -1.16}, "mean_basin_volumes_Å3": {"Ti": 10.6, "Se": 27.3}}, "structure": {"cell": {"a": 13.639, "b": 3.615, "c": 6.459, "beta": 117.57}, "sites": [["Ti", "2a", 0, 0, 0], ["Ti", "4i", 0.2523, 0, 0.2944], ["Se", "4i", 0.1133, 0, 0.4523], ["Se", "4i", 0.3656, 0, 0.0291]], "relaxed_in": "r²SCAN", "starting_structure": "a calculated one from the Materials Project"}, "ground_state": {"method": "r²SCAN", "program": "our DFT code", "energy_above_hull_meV_per_atom": 10, "magnetic_order": "antiferromagnetic", "kind_of_order_is_decided_in_this_method": false}, "notes_on_the_results": {"notes": ["The remaining notes are on the crystal's structure and ground state.", "The crystal lies 10 meV per atom above another structure of this formula, one from the Materials Project in space group P6_3/m.", "The magnetic order is undecided, since the lowest states are too close to rank with confidence."]}, "run_times": {"this_property": ["Our DFT code, r²SCAN single point with Bader charges (14 atoms, 384 k-points, spin-polarised): 66 s on 16 vCPUs (AMD EPYC)."]}}